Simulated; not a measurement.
{"formula": "C12H20BPSi", "space_group": "P2_1", "property": "effective masses", "method": {"name": "r²SCAN+rVV10 without spin–orbit coupling or phonons, as the bare bands' conductivity masses, averaged over each edge's carriers at 300 K", "program": "The DFT code and BoltzTraP2 26.3.1"}, "notes": ["A carrier's mass is the harmonic mean over directions.", "The distance to the next band is the least at one k-point, among the states within 0.1 eV of the edge.", "A density-of-states mass gives the effective density of states at 300 K, and can lie under the conductivity mass where a band isn't parabolic.", "Values are capped at 50 mₑ. A heavier mass is only rough, and the interpolation's noise can make it far too light.", "Coordinates of k are in the reciprocal axes of the conventional cell.", "The remaining notes are on the crystal's structure and ground state.", "In a crystal of molecules, the gap in r²SCAN+rVV10 was typically 35 to 45% narrower than by G₀W₀ in our tests."], "values": {"electron_mass_mₑ": 4.8, "electron_masses_by_direction_mₑ": {"along b": 2.3, "along a": 5.2, "normal to the ab plane": "over 50"}, "electron_density_of_states_mass_mₑ": 4.2, "effective_density_of_conduction_states_at_300_K_per_cm3": 2.2e+20, "conduction_bottom_at": "Γ", "distance_to_the_next_conduction_band_eV": 0.09, "hole_mass_mₑ": 4.2, "hole_masses_by_direction_mₑ": {"along b": 2.5, "at 5° from c": 3.9, "at 5° from the normal to the bc plane": 15}, "hole_density_of_states_mass_mₑ": 4.0, "effective_density_of_valence_states_at_300_K_per_cm3": 2e+20, "valence_top_at": "zone-boundary point k = (0, 0, 0.5)", "distance_to_the_next_valence_band_eV": 0.05}, "structure": {"cell": {"a": 6.239, "b": 7.395, "c": 13.679, "beta": 97.56}, "sites": [["Si", "2a", 0.2116, 0.0017, 0.2065], ["B", "2a", 0.1797, 0.968, 0.5658], ["C", "2a", 0.0584, 0.9464, 0.0023], ["C", "2a", 0.0692, 0.4566, 0.6502], ["C", "2a", 0.0696, 0.5189, 0.7584], ["C", "2a", 0.0741, 0.9528, 0.9019], ["C", "2a", 0.2259, 0.0124, 0.0715], ["C", "2a", 0.2582, 0.0231, 0.8684], ["C", "2a", 0.3029, 0.1961, 0.3837], ["C", "2a", 0.3235, 0.787, 0.268], ["C", "2a", 0.3573, 0.8106, 0.3815], ["C", "2a", 0.3704, 0.1847, 0.2787], ["C", "2a", 0.4094, 0.0841, 0.0364], ["C", "2a", 0.4265, 0.0884, 0.9361], ["P", "2a", 0.1909, 0.9865, 0.4271], ["H", "2a", 0.0578, 0.4018, 0.1503], ["H", "2a", 0.0243, 0.054, 0.5842], ["H", "2a", 0.0862, 0.3891, 0.9735], ["H", "2a", 0.1056, 0.3123, 0.6464], ["H", "2a", 0.1223, 0.6601, 0.766], ["H", "2a", 0.1582, 0.8076, 0.5798], ["H", "2a", 0.1869, 0.4391, 0.807], ["H", "2a", 0.1899, 0.5292, 0.6143], ["H", "2a", 0.1793, 0.2996, 0.3875], ["H", "2a", 0.2101, 0.676, 0.2474], ["H", "2a", 0.27, 0.0256, 0.7898], ["H", "2a", 0.3239, 0.6849, 0.4187], ["H", "2a", 0.3493, 0.0239, 0.6083], ["H", "2a", 0.3527, 0.3177, 0.2436], ["H", "2a", 0.441, 0.2336, 0.4373], ["H", "2a", 0.477, 0.7482, 0.2437], ["H", "2a", 0.4285, 0.6433, 0.0885], ["H", "2a", 0.4585, 0.6383, 0.9122], ["H", "2a", 0.4572, 0.6531, 0.7158], ["H", "2a", 0.5254, 0.8455, 0.4073]], "relaxed_in": "r²SCAN+rVV10", "starting_structure": "a measured one from the Crystallography Open Database"}, "ground_state": {"method": "r²SCAN+rVV10", "program": "dft", "energy_above_hull_meV_per_atom": 135, "magnetic_order": "none"}, "notes_on_the_results": {"notes": ["The conduction band comes within 0.02 eV of its bottom at the zone-boundary point k = (0, 0, 0.5) too.", "Electrons, whose edge lies at Γ: 2.30 mₑ along b, 5.16 along a and 730 normal to the ab plane, with a harmonic mean of 4.76. Their band comes within 0.02 eV of that edge at the zone-boundary point k = (0, 0, 0.5), where the gap counts as direct. Their density-of-states mass, with all bands and valleys, is 4.20 mₑ. At the edge's own wavevector, the next band lies 0.43 eV higher. Among the states within 0.1 eV of the edge, that vertical distance falls to about 0.09 eV.", "The remaining notes are on the crystal's structure and ground state.", "Its volume ends 5% smaller than in the measured structure from which it began. The calculation leaves out thermal and zero-point expansion."], "on_the_method": {"known_error": "We have no test on crystals of molecules or on bands as narrow as its electrons' and holes', whose masses depend strongly on the functional, and whose real carriers often hop as small polarons."}}, "run_times": {"this_property": ["r²SCAN+rVV10 single point with band energies, 6 runs (70 atoms, 16 k-points): from 9 s (bands at 1 k-point) to 2.6 min (bands at 320 k-points) on 16 vCPUs (AMD EPYC), summing to 7.7 min.", "BoltzTraP2, band interpolation and Boltzmann transport (70 atoms, 8 bands, 235 irreducible k-points): 4 s on 4 vCPUs (AMD EPYC).", "Together these used 2.1 vCPU-hours."]}}